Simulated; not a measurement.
{"formula": "MgSeO4", "space_group": "Pnma", "property": "spin–orbit splittings at the band edges", "method": {"name": "r²SCAN with spin–orbit coupling", "program": "dft", "known_error": "In our tests on 11 semiconductors with no atom heavier than tellurium, r²SCAN's split-off energies were typically 5% under the measured ones (in Carrier and Wei, arXiv:cond-mat/0403409), while its gaps are usually too narrow, and its spin splittings have had only one test against measurement (Sakano et al., arXiv:1205.3005)."}, "notes": ["The bands, and so the gap, were made self-consistent with spin–orbit coupling, with no atom moved.", "The crystal has an inversion, which with time reversal keeps every level twofold, so no band's spins are split.", "Coordinates of k are in the reciprocal axes of the conventional cell.", "The remaining notes are on the crystal's structure and ground state.", "The gap in r²SCAN is typically 20 to 30% too narrow, by our tests."], "values": {"r²SCAN_gap_without_the_coupling_eV": 4.31, "r²SCAN_gap_with_the_coupling_eV": 4.31, "valence_top_at": "near k = (0, 0.42, 0)", "conduction_bottom_at": "Γ", "valence_spin_splitting_meV": 0, "valence_spin_splitting_coefficient_α_eV_Å": 0, "conduction_spin_splitting_meV": 0, "conduction_spin_splitting_coefficient_α_eV_Å": 0}, "structure": {"cell": {"a": 9.035, "b": 6.712, "c": 4.918}, "sites": [["Mg", "4a", 0, 0, 0], ["Se", "4c", 0.1808, 0.25, 0.4756], ["O", "4c", 0.1219, 0.25, 0.7941], ["O", "4c", 0.3644, 0.25, 0.4444], ["O", "8d", 0.1247, 0.0467, 0.3281]], "relaxed_in": "r²SCAN", "starting_structure": "a calculated one from the Materials Project"}, "ground_state": {"method": "r²SCAN", "program": "dft", "energy_above_hull_meV_per_atom": 0, "magnetic_order": "none"}, "notes_on_the_results": {"notes": ["Without the coupling, neither edge is a threefold level that lies clear of the other bands, so no split-off energy is given."]}, "run_times": {"this_property": ["r²SCAN+SOC single point with band energies (24 atoms, 36 k-points, with a search for the band edges over many further k-points): 15 s on 16 vCPUs (AMD EPYC)."]}}